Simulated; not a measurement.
{"formula": "PuCoAl", "space_group": "Amm2", "property": "a calculation that gave no result", "of": {"calculation": "a slab", "settings": {"faces": 3, "most_electrons": 2100, "hybrid_electrons": 1200, "states": true, "thickness": 12, "hybrid": false}, "face": "(1 3 1)"}, "method": {"name": "a slab, for the crystal as relaxed in r²SCAN", "program": "dft"}, "notes": ["The remaining notes are on the crystal's structure and ground state.", "r²SCAN puts the magnetic metals Cr, Fe and Co too low in energy beside many of their compounds, so one that has been made can seem unstable, most of all where that element is among its competing phases.", "A partly filled 5f shell has several states in r²SCAN, and a calculation can end in one that is up to 0.1 eV per atom above the lowest, with another gap and another ranking of the magnetic orders. In our tests, r²SCAN's volumes for metals with moments on plutonium ran from 6% too small to 10% too large. An order of the 5f electrons can distort a crystal far more here than it really does: in our tests it strained a cubic one by 3.5%.", "The ground state's moments on plutonium are the spins alone, without the orbital moments that spin–orbit coupling brings. The real moments on plutonium, and their order, may be quite different, and in many such metals they vanish.", "DFT can miss strong correlation in the 5f bands of plutonium, so the real states at the Fermi level may be quite different.", "r²SCAN can give a metal moments that are too large, or that the real one lacks, and can choose the wrong order."], "caution": "The crystal's structure or ground state is in some doubt; see the notes after the results.", "structure": {"cell": {"a": 3.98, "b": 11.695, "c": 6.759}, "sites": [["Pu", "2a", 0, 0, 0], ["Pu", "4d", 0, 0.2067, 0.3452], ["Co", "2a", 0, 0, 0.5636], ["Co", "4e", 0.5, 0.1564, 0.0666], ["Al", "2b", 0.5, 0, 0.3393], ["Al", "4e", 0.5, 0.1167, 0.6823]], "relaxed_in": "r²SCAN", "starting_structure": "a calculated one from the Materials Project"}, "ground_state": {"method": "r²SCAN", "program": "dft", "energy_above_hull_meV_per_atom": 94, "magnetic_order": "antiferromagnetic"}, "notes_on_the_results": {"notes": ["The slab of (1 3 1) gave no values. A run needed more time or memory than it was given.", "The remaining notes are on the crystal's structure and ground state.", "The crystal's relaxation began in space group P-62m with 9 atoms in the primitive cell, and didn't keep that symmetry.", "Another structure of this formula, one built by analogy with a form of CeCoAl, in space group C2/m, lies 9 meV per atom below the crystal.", "Against the structure on which the magnetic orders were first compared, the lowest one's relaxation strains the crystal by up to 2.4% and shifts atoms by up to 0.12 Å."]}, "run_times": {"this_calculation": ["The learned potential PET-OMat, first guess at the structure, which DFT may not use (18 atoms): 9 s on 4 vCPUs (AMD EPYC).", "The learned potential PET-OMat, screening and relaxations of candidate slabs, 3 runs (at most 96 atoms): from 63 s (1 face) to 5.1 min (12 faces) on 16 vCPUs, summing to 7.7 min.", "r²SCAN relaxation in a fixed cell, with its SCF unconverged, 3 runs (spin-polarised, cell with vacuum): from 21 min (36 atoms, 30 k-points) to 3.7 h (72 atoms, 15 k-points) on 16 vCPUs (AMD EPYC), summing to 6.8 h.", "r²SCAN relaxation in a fixed cell, out of memory (72 atoms, 15 k-points, spin-polarised, cell with vacuum): 5 s on 32 vCPUs (Intel Xeon).", "r²SCAN relaxation in a fixed cell (36 atoms, 30 k-points, spin-polarised, cell with vacuum, 10 steps): 2.4 h on 32 vCPUs (AMD EPYC).", "r²SCAN relaxation in a fixed cell (18 atoms, 60 k-points, spin-polarised, cell with vacuum, 6 steps): 14 min on 16 vCPUs (AMD EPYC).", "r²SCAN single point, 4 runs (spin-polarised): from 6.0 min (18 atoms, 112 k-points, cell with vacuum) to 26 min (36 atoms, 56 k-points, cell with vacuum) on 16 vCPUs (AMD EPYC), summing to 50 min.", "Together these used 205 vCPU-hours."]}}